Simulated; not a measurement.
{"formula": "Ac5Ru2O12", "space_group": "C2/m", "property": "band gap", "method": {"name": "HSE06, without phonons or spin–orbit coupling", "program": "dft", "known_error": "In our one test on a magnet of a 4d or 5d metal HSE06's gap was about 2 eV wider than the measured one, and in 44 magnetic insulators of 3d metals it missed by 0.7 eV on average."}, "notes": ["Whether the gap is direct is judged in the zone of the magnetic cell, which is twice as large as the crystal's primitive cell and folds its bands.", "Spin–orbit coupling, which is left out, may change this gap.", "The remaining notes are on the crystal's structure and ground state.", "The magnetic orders were compared without spin–orbit coupling, which is strong on Ru, and can change which is lowest.", "r²SCAN can choose the wrong magnetic order, or give one to a crystal that really has none."], "values": {"band_gap_eV": 1.77, "gap_type": "direct", "least_direct_gap_eV": 1.77, "band_gap_with_spin_orbit_eV": null}, "structure": {"cell": {"a": 13.33, "b": 6.148, "c": 8.067, "beta": 107.31}, "sites": [["Ac", "2a", 0, 0, 0], ["Ac", "4i", 0.3095, 0, 0.6641], ["Ac", "4i", 0.3124, 0, 0.1466], ["Ru", "4h", 0, 0.2345, 0.5], ["O", "4i", 0.0008, 0, 0.6735], ["O", "4i", 0.4991, 0, 0.6566], ["O", "8j", 0.1525, 0.2517, 0.5744], ["O", "8j", 0.1558, 0.2496, 0.0805]], "relaxed_in": "r²SCAN", "starting_structure": "a calculated one from the Alexandria database"}, "ground_state": {"method": "r²SCAN", "program": "dft", "energy_above_hull_meV_per_atom": 0, "band_gap_eV": 1.06, "band_gap_with_spin_orbit_eV": 1.03, "magnetic_order": "antiferromagnetic"}, "notes_on_the_results": {"notes": ["HSE06 with spin–orbit coupling isn't set up here for magnets. The change that the coupling makes in r²SCAN would leave a gap of 1.74 eV, but what it does to this partly filled shell there needn't hold in HSE06."]}, "run_times": {"this_property": ["HSE06 single point with band energies (38 atoms, 8 k-points, bands at 3 k-points, spin-polarised): 3.0 min on 32 vCPUs (Intel Xeon)."]}}